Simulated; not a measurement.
{"formula": "Na3N", "space_group": "Pm-3m", "property": "plasma frequency and Fermi velocity", "method": {"name": "r²SCAN+rVV10", "program": "The DFT code and BoltzTraP2 26.3.1", "known_error": "In our tests on 28 metals, its plasma frequencies missed the measured ones by 13% in the median and were mostly too high, most of all in the magnets Fe and FeSn, at 1.7 and 2.6 times the measured."}, "notes": ["BoltzTraP2 interpolated the bands from 204 irreducible k-points. The sums over the Fermi surface are at 300 K, without spin–orbit coupling. The plasma frequency is Drude's, unscreened. All electrons are taken to have one mean free path λ, which isn't calculated. Correlations that make electrons heavier are left out."], "caution": "Some of these results are doubtful; see the notes after them.", "structure": {"cell": {"a": 4.698}, "sites": [["Na", "3c", 0, 0.5, 0.5], ["N", "1b", 0.5, 0.5, 0.5]], "relaxed_in": "r²SCAN+rVV10", "starting_structure": "a measured one from the Crystallography Open Database"}, "values": {"plasma_frequency_eV": 0.56, "rms_fermi_velocity_1e5_m_per_s": 1.86, "resistivity_times_mean_free_path_1e-16_ohm_m2": 422}, "ground_state": {"method": "r²SCAN+rVV10", "program": "dft", "energy_above_hull_meV_per_atom": 260, "magnetic_order": "none"}, "notes_on_the_results": {"notes": ["On their own k-mesh, these sums have 0.090 states per eV and atom at the Fermi level.", "In this method it has few carriers, whose number rests on a slight overlap of the bands, so these figures are only rough.", "The remaining notes are on the crystal's structure and ground state.", "The ground state's bands, in r²SCAN+rVV10, touch or overlap only slightly, and that functional can close a real gap."]}, "run_times": {"this_property": ["r²SCAN+rVV10 single point with band energies, 5 runs (4 atoms, 500 k-points): from 4 s (bands at 40 k-points) to 14 s (bands at 320 k-points) on 4 vCPUs (AMD EPYC), summing to 42 s.", "BoltzTraP2, band interpolation and Boltzmann transport, 3 runs (4 atoms, 3 bands): from 2 s (40 irreducible k-points) to 3 s (204 irreducible k-points) on 4 vCPUs (AMD EPYC), summing to 8 s.", "Together these used 3.3 vCPU-minutes."]}}